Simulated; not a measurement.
{"formula": "MgVCl4", "space_group": "P2/m", "property": "relaxed structure and formation energy", "method": {"name": "r²SCAN+U+rVV10 (U = 1 eV on V)", "program": "dft", "known_error": "On oxides and halides with a U in our tests, it missed measured formation enthalpies by 0.03 eV per atom and volumes by 2% on average. Its competing phases and elements may have used any of our builds. Put on one zero, their energies agreed within 0.13 meV per atom in nine of ten, but about one magnetic run in fifty ended in another state."}, "notes": ["A learned potential took the relaxation's first steps, and DFT finished it. No distortion of lower symmetry was looked for, except any that an order of spins or orbitals brings, so the crystal may be unstable against one.", "The hull is built from a list of measured and predicted phases of these elements, in the same method. Most of those were relaxed by a learned potential and then loosely by DFT, which in a few left the potential's cell as it was.", "The energies of the metals with a U, and of O₂, F₂ and Cl₂, each have a shift that is fitted to measured formation enthalpies.", "A label such as Cl1 counts that element's sites, in the structure's order.", "The formation energy is relative to hcp Mg, V's fitted energy and Cl₂'s fitted energy.", "Our list of phases has no other structure of this formula, so none was compared.", "Its gap is called direct or indirect in the zone of the magnetic cell, which is twice as large as the crystal's primitive cell and folds its bands.", "In our tests on five chlorides and bromides, the gap in r²SCAN with a U was up to 1.5 eV too narrow.", "r²SCAN+U+rVV10 can choose the wrong magnetic order, or give one to a crystal that really has none."], "values": {"formation_energy_eV_per_atom": -1.889, "energy_above_hull_meV_per_atom": 0, "band_gap_eV": 3.49, "gap_is_direct": true, "least_direct_gap_eV": 3.49, "density_g_per_cm3": 2.75, "volume_Å3_per_atom": 21.81, "magnetic_order": "antiferromagnetic", "kind_of_order_is_decided_in_this_method": true, "net_moment_μB_per_formula_unit": 0.0, "dimensions_of_bonding": 2, "is_polar": false, "nearest_neighbours_Å": {"Mg–Cl": 2.49, "V–Cl": 2.5}, "neighbours": {"Mg": "6 Cl (4 at 2.49 and 2 at 2.50 Å) [MgCl₆ octahedron]", "V": "6 Cl at 2.50 Å [VCl₆ octahedron]", "Cl1": "1 Mg at 2.50 Å and 2 V at 2.50 Å", "Cl2": "2 Mg at 2.49 Å and 1 V at 2.50 Å"}, "shortest_distances_of_other_pairs_Å": {"Mg–Mg": 3.6, "V–V": 3.6, "Mg–V": 3.61}, "lowest_mixture_of_other_formulas": [{"formula": "MgCl2", "space_group": "R-3m", "share_of_atoms": 0.5, "formation_energy_eV_per_atom": -2.155, "structure_is_from": "the Materials Project"}, {"formula": "VCl2", "space_group": "P-3m1", "share_of_atoms": 0.5, "formation_energy_eV_per_atom": -1.623, "structure_is_from": "the Materials Project"}], "energy_above_that_mixture_meV_per_atom": 0}, "structure": {"cell": {"a": 6.268, "b": 3.596, "c": 5.807, "beta": 89.79}, "sites": [["Mg", "1a", 0, 0, 0], ["V", "1e", 0.5, 0.5, 0], ["Cl", "2m", 0.3331, 0, 0.7626], ["Cl", "2n", 0.1667, 0.5, 0.2364]], "relaxed_in": "r²SCAN+U+rVV10 (U = 1 eV on V)", "before_relaxation": {"source": "a calculated one from the Alexandria database", "space_group": "P2/m", "cell": {"a": 6.292, "b": 3.655, "c": 6.478, "beta": 95.43}, "sites": [["Mg", "1a", 0, 0, 0], ["V", "1e", 0.5, 0.5, 0], ["Cl", "2m", 0.317, 0, 0.7896], ["Cl", "2n", 0.1898, 0.5, 0.2127]]}}, "notes_on_the_results": {"notes": ["Through its 6 Cl, Mg shares edges with 2 Mg and 4 V. Through its 6 Cl, V shares edges with 4 Mg and 2 V.", "The strongest bonds, judged by their lengths, form layers, and the shortest contact between those is Cl–Cl at 3.69 Å.", "Occupations of the d shells' natural orbitals, out of 1 for each spin, with U = 1 eV on V: V, majority 0.99 × 3, 0.16 × 2 and minority 0.13 × 2, 0.04, 0.03 × 2."]}, "run_times": {"relaxation_and_ground_state": ["The learned potential PET-OMat, first guess at the structure, which DFT may not use (6 atoms): 8 s on 4 vCPUs (AMD EPYC).", "r²SCAN+U+rVV10 single point, 16 runs: from 7 s (6 atoms, 72 k-points, light settings) to 19 s (6 atoms, 200 k-points, spin-polarised, light settings) on 4 vCPUs (Intel Xeon), summing to 3.1 min.", "r²SCAN+U+rVV10 single point, 7 runs (spin-polarised, light settings): from 3 s (24 atoms, 20 k-points) to 6 s (12 atoms, 100 k-points) on 16 vCPUs, summing to 27 s.", "r²SCAN+U+rVV10 relaxation, 6 runs (spin-polarised): from 3 s (6 atoms, 72 k-points, 2 steps) to 17 s (12 atoms, 36 k-points, 7 steps) on 16 vCPUs, summing to 47 s.", "r²SCAN+U+rVV10 single point with band energies, 2 runs (12 atoms, 144 k-points, spin-polarised): 7 s (bands at 45 k-points) and 8 s (bands at 77 k-points) on 16 vCPUs (AMD EPYC).", "Together these used 37 vCPU-minutes."]}}